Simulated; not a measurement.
{"formula": "V5Ga4", "space_group": "P6_3/mcm", "property": "magnetic moments under pressure", "method": {"name": "r²SCAN, from cells of slightly less and more volume with the shape and atoms relaxed, at 0 K", "program": "dft", "known_error": "In our tests of r²SCAN on three strongly magnetic metals, the net moment's fall with pressure was within 12% of the measured one in two of them, but three times too small in YFe₂, and in 29 crystals whose d ln m/d ln V was 1 or more, another meta-GGA found no magnetic order in half, and typically differed by a factor of two in the rest."}, "notes": ["r²SCAN can give V, Cr or Mn moments that are too large, or that the real metal lacks, and may then make it far too soft. In one test, on ten metals in which a third or more of the atoms were of those elements and had at least 1 μB, three bulk moduli were 24 to 43% below the measured ones, and the rest within 18%.", "The remaining notes are on the crystal's structure and ground state.", "r²SCAN can give a metal moments that are too large, or that the real one lacks, and can choose the wrong order."], "caution": "The crystal's structure or ground state is in some doubt; see the notes after the results.", "structure": {"cell": {"a": 7.592, "c": 5.16}, "sites": [["V", "4d", "1/3", "2/3", 0], ["V", "6g", 0.2838, 0, 0.25], ["Ga", "2b", 0, 0, 0], ["Ga", "6g", 0.6153, 0, 0.25]], "relaxed_in": "r²SCAN", "starting_structure": "a guess, made by putting other elements into another crystal's structure, and relaxing or resizing it with learned potentials"}, "values": {"log_moment_slope_with_log_volume": 4.63, "hydrostatic_bulk_modulus_GPa": 101}, "ground_state": {"method": "r²SCAN", "program": "dft", "energy_above_hull_meV_per_atom": 43, "magnetic_order": "antiferromagnetic"}, "notes_on_the_results": {"notes": ["With 2% less and more volume (steps of 0.02 in ln V), and the shape and atoms relaxed, in the same magnetic order, the pressure changes by +2.10 and −1.96 GPa, which is a bulk modulus of 101 GPa. Each 1% of volume changes a by 0.31% and c by 0.39%.", "The integral of the spin density's size, which is 0.93 μB per atom, changes by −9.96% when squeezed and by +8.56% when stretched, so d ln m/d ln V is 4.63.", "The remaining notes are on the crystal's structure and ground state.", "In its magnetic order, a distortion shifts atoms by up to 0.05 Å, which is averaged out in the structure that is given."]}, "run_times": {"this_property": ["r²SCAN relaxation in a fixed cell, 5 runs (18 atoms, 490 k-points, spin-polarised): from 1.8 min (1 step) to 3.4 min (5 steps) on 16 vCPUs (Intel Xeon), summing to 14 min."]}}